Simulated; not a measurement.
{"formula": "SrCa3IrO6", "space_group": "C2", "property": "surface energy and band edges", "of": {"face": "(1 1 -1)", "terminations": ["Ca2O, with O at 0.12 Å beneath it as cut", "Sr, with CaO2 at 0.09 Å beneath it as cut"]}, "method": {"name": "r²SCAN on a slab, with HSE06 for the band edges that are marked so", "program": "dft", "known_error": "Magnets with a gap are untested, and on ten faces of other crystals ionisation energies were on average 0.8 eV too low in r²SCAN and 0.4 eV off in HSE06, and up to 1.7 and 1.1 too low."}, "notes": ["The slab was started in the crystal's magnetic order, and no other was tried at the face.", "The moments are sizes, for each element's outermost atoms, however deep those lie. Each is within a sphere whose radius is about 0.4 of its atom's shortest bond, so a change in that bond at the face changes the value by that alone.", "The cut breaks 17.7 Ca–O (2.38 to 2.93 Å) and 8.0 Sr–O (2.49 to 2.72 Å) bonds per nm², for the two new faces together.", "The slab's two sides differ, so its energy and stress are their means, and any pair of numbers is in the order of the terminations.", "The slab's atoms weren't shaken in DFT, so any distortion that orders the orbitals at the face may have been missed. In our tests with a U on six faces whose ions have a choice of orbitals, shaking lowered two surface energies, by 12 and 23%.", "The slab is bare and stoichiometric. A learned potential (PET-OMat) chose its cut and starting positions, from which r²SCAN relaxed it, with its middle held. A reconstruction may have been missed.", "The values leave out spin–orbit coupling.", "The remaining notes are on the crystal's structure and ground state.", "The magnetic orders were compared without spin–orbit coupling, which is strong on Ir, and can change which is lowest.", "r²SCAN can choose the wrong magnetic order, or give one to a crystal that really has none."], "caution": "The crystal's structure or ground state is in some doubt; see the notes after the results.", "structure": {"cell": {"a": 9.153, "b": 9.657, "c": 6.613, "beta": 90.58}, "sites": [["Sr", "4c", 0.1855, 0, 0.1335], ["Ca", "2a", 0, 0.3285, 0], ["Ca", "2a", 0, 0.6819, 0], ["Ca", "2b", 0, 0.1802, 0.5], ["Ca", "2b", 0, 0.5343, 0.5], ["Ca", "4c", 0.1826, 0.8577, 0.6359], ["Ir", "4c", 0.2469, 0.6812, 0.2536], ["O", "4c", 0.0639, 0.79, 0.3059], ["O", "4c", 0.0719, 0.0693, 0.7936], ["O", "4c", 0.1236, 0.5092, 0.1778], ["O", "4c", 0.1289, 0.3501, 0.6674], ["O", "4c", 0.2429, 0.751, 0.9609], ["O", "4c", 0.2484, 0.1201, 0.4559]], "relaxed_in": "r²SCAN", "starting_structure": "a calculated one from the Materials Project", "slab": {"atoms": 220, "thickness_A": 23.5, "surface_cell": {"a": 11.24, "b": 11.7, "gamma": 109.1}}}, "values": {"mean_surface_energy_J_per_m2": 0.97, "ionisation_energy_eV": [3.16, 2.66], "electron_affinity_eV": [2.86, 2.37], "ionisation_energy_hse06_eV": [3.99, 3.49], "electron_affinity_hse06_eV": [2.43, 1.93], "mean_tensile_surface_stress_averaged_over_directions_N_per_m": 0.6, "outer_atoms_move_out_from_slab_middle_A": [{"Ca": -0.31, "O": -0.06}, {"Sr": -0.17}], "moment_within_spheres_of_topmost_atoms_μB": [{"Ir": 0.42}, {"Ir": 0.44}], "their_moment_within_spheres_in_the_crystal_μB": [{"Ir": 0.46}, {"Ir": 0.46}]}, "ground_state": {"method": "r²SCAN", "program": "dft", "energy_above_hull_meV_per_atom": 31, "magnetic_order": "antiferromagnetic", "kind_of_order_is_decided_in_this_method": false}, "notes_on_the_results": {"notes": ["The remaining notes are on the crystal's structure and ground state.", "The ground state's band edges weren't searched for again with spin–orbit coupling, so its gap with that may be too wide.", "Without a U, the gap in r²SCAN of a compound with moments on an open d shell can be several times too narrow."]}, "run_times": {"this_property": ["The learned potential PET-OMat, first guess at the structure, which DFT may not use (44 atoms): 10 s on 4 vCPUs (AMD EPYC).", "The learned potential PET-OMat, screening and relaxations of candidate slabs, 5 runs: from 13 s (at most 96 atoms) to 11 min (at most 200 atoms, 9 faces) on 16 vCPUs (AMD EPYC), summing to 20 min.", "r²SCAN single point, 17 runs (spin-polarised): from 48 s (88 atoms, 6 k-points, cell with vacuum) to 46 min (220 atoms, 9 k-points, cell with vacuum) on 16 vCPUs, summing to 2.3 h.", "r²SCAN single point (132 atoms, 54 k-points, spin-polarised, cell with vacuum): 12 min on 32 vCPUs (AMD EPYC).", "r²SCAN relaxation in a fixed cell, 6 runs (spin-polarised, cell with vacuum): from 2.4 min (132 atoms, 4 k-points, 8 steps) to 19 min (220 atoms, 4 k-points, 5 steps) on 16 vCPUs, summing to 47 min.", "r²SCAN single point with band energies, 5 runs (spin-polarised): from 35 s (44 atoms, 16 k-points, bands at 1 k-point) to 22 min (220 atoms, 9 k-points, bands at 14 k-points, cell with vacuum) on 16 vCPUs, summing to 41 min.", "HSE06 single point with band energies (44 atoms, 16 k-points, bands at 2 k-points, spin-polarised): 2.0 min on 32 vCPUs (Intel Xeon).", "HSE06 single point (88 atoms, 6 k-points, spin-polarised, cell with vacuum): 22 min on 16 vCPUs (Intel Xeon).", "HSE06 single point, 2 runs (spin-polarised, cell with vacuum): 5.7 min (88 atoms, 6 k-points) and 20 min (132 atoms, 4 k-points) on 32 vCPUs.", "Together these used 92 vCPU-hours.", "These runs were for 4 cuts of its faces together."]}}